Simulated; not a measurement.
{"formula": "Pd13Te3", "space_group": "Fd-3m", "property": "pair of antisites", "of": {"defect": "Pd and Te on each other's sites", "charge": 0}, "method": {"name": "r²SCAN supercell, relaxed in a fixed cell", "program": "dft", "known_error": "It wasn't checked against measurement; in our tests larger cells changed it by up to 0.52 eV, and may change it by more where the two atoms aren't neighbours or leave their sites."}, "notes": ["An element's sites are numbered in the order in which the structure lists them.", "The values leave out spin–orbit coupling."], "structure": {"origin_choice": 2, "cell": {"a": 12.788}, "sites": [["Pd", "8a", 0.125, 0.125, 0.125], ["Pd", "16d", 0.5, 0.5, 0.5], ["Pd", "32e", 0.2605, 0.2605, 0.2605], ["Pd", "48f", 0.3623, 0.125, 0.125], ["Te", "8b", 0.375, 0.375, 0.375], ["Te", "16c", 0, 0, 0]], "relaxed_in": "r²SCAN", "starting_structure": "a measured one from the Crystallography Open Database"}, "values": {"energy_to_exchange_two_nearby_atoms_eV": null}, "ground_state": {"method": "r²SCAN", "program": "dft", "energy_above_hull_meV_per_atom": 9, "magnetic_order": "none"}, "notes_on_the_results": {"notes": ["Its energy isn't settled. One Pd lies 6.9 Å away, about as far as the supercell reaches, yet its bond to one Pd, which is 7.0 Å from the defect, goes from 3.21 to 3.49 Å. So the distortion may be that of the defect and its copies together, and a lone one's may differ. In a supercell of 64 atoms that repeats every 9.0 Å, the calculation gave 0.57 eV for the exchange of Pd4–Te2 (2.68 Å). A lone swap's energy in this crystal may be very different, so nothing here counts as a value. A learned potential (PET-OMat) gave DFT its first guess."]}, "run_times": {"this_property": ["The learned potential PET-OMat, relaxations of a supercell with an antisite pair (64 atoms, 8 defect positions): 67 s on 16 vCPUs (AMD EPYC).", "r²SCAN relaxation in a fixed cell, 4 runs (64 atoms, 3×3×3 k-mesh): from 6 s (5 steps) to 9 s (6 steps) on one H100 GPU, summing to 29 s.", "r²SCAN relaxation in a fixed cell, 4 runs (64 atoms, 3×3×3 k-mesh): from 2.4 min (5 steps) to 3.5 min (6 steps) on 16 vCPUs (AMD EPYC), summing to 12 min.", "r²SCAN single point, 10 runs (64 atoms): from 2.2 min (3×3×3 k-mesh, spin-polarised) to 8.0 min (150 k-points) on 16 vCPUs, summing to 37 min.", "r²SCAN single point, 5 runs (64 atoms, 3×3×3 k-mesh, spin-polarised): 6 to 7 s each on one H100 GPU, summing to 33 s.", "r²SCAN single point, 2 runs (32 atoms): 80 s (300 k-points) and 1.9 min (54 k-points) on 4 vCPUs (AMD EPYC).", "Together these used 13 vCPU-hours and 62 s of an H100.", "Its runs, timed or not, include those on the perfect crystal."]}}